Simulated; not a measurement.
{"formula": "Ca2NiRhGa", "space_group": "Imm2", "property": "optical response and colour of a metal", "method": {"name": "r²SCAN", "program": "dft", "known_error": "In our tests on 21 metals, its reflectance near 633 nm missed the measured one by 4 percentage points in the median, but by 19 to 28 in copper, TiN and AuAl₂, and in an earlier test by 38 in VN."}, "notes": ["The spectrum is that of independent particles, without local fields or spin–orbit coupling. The free electrons' damping isn't calculated, but taken as 0.1 eV. The transitions between bands are smeared by 0.1 eV, and their lifetimes, which would smooth peaks and dips, are left out.", "A reflectance is a flat surface's at normal incidence, and the colour is that of its mirror reflection in daylight. They and ε are means over polarisations. The film is free-standing and has that mean ε, and the sunlight is AM1.5G. The sphere is far smaller than the wavelength, and a value for a range is a mean over photon energy.", "The lowest plasmon is taken as the first energy at which ε₁ rises through zero with an ε₂ under 2, or under 5 if that zero is sharp. The strongest peak of energy loss can lie far higher."], "values": {"unscreened_plasma_energy_of_free_electrons_eV": 4.74, "least_unscreened_plasma_energy_over_polarisations_eV": 3.57, "polarisation_of_plasmon_and_onset": "along a", "lowest_plasmon_eV": 7.91, "interband_onset_eV": null, "reflectance_percent": {"450 nm": 50, "550 nm": 51, "633 nm": 50, "650 nm": 50}, "permittivity_at_633_nm": {"ε1": -0.51, "ε2": 14}, "interband_ε2": {"0.5 eV": 47, "0.75 eV": 27, "1 eV": 20, "1.25 eV": 13, "1.5 eV": 12, "2 eV": 13, "3 eV": 9.6, "5 eV": 4.0}, "plasmonic_quality_−ε1/ε2_at_633_nm": 0.04, "colour_CIELAB": {"L*": 77, "a*": 0, "b*": 1, "C*": 1}, "sunlight_absorbed_by_an_opaque_piece_percent": 43, "daylight_through_a_10_nm_film_percent": 34, "width_of_hyperbolic_range_eV": 0.0, "absorption_of_a_small_sphere_in_water_um2_per_um3": {"400 to 700 nm": 20, "700 to 1350 nm": 7.3}, "mean_interband_ε2_from_800_to_2500_nm": 22}, "structure": {"cell": {"a": 4.039, "b": 8.84, "c": 5.524}, "sites": [["Ca", "4d", 0, 0.3021, 0], ["Ni", "2a", 0, 0, 0.2524], ["Rh", "2a", 0, 0, 0.7404], ["Ga", "2b", 0, 0.5, 0.5045]], "relaxed_in": "r²SCAN", "starting_structure": "a calculated one from the Open Quantum Materials Database"}, "ground_state": {"method": "r²SCAN", "program": "dft", "energy_above_hull_meV_per_atom": 3, "magnetic_order": "none"}, "notes_on_the_results": {"notes": ["The free electrons' plasma energy is 4.74 eV (6.1 along a, 3.6 along b and 4.1 along c). The plasmon is given for light polarised along a, where the crystal conducts best. That polarisation's ε₁ first rises through zero at 6.41 eV, but with an ε₂ of 2.4 that is too damped to count as a plasmon. With such a loss a zero counts only if its width is under a fifth of its energy, and this one's width is 2.52 eV. The lowest zero that is sharp, or has little loss, is the plasmon at 7.91 eV. By axis, the lowest plasmons are: 7.91 eV (a zero at 6.41 eV is too damped) along a, none under 8 eV (a zero at 1.14 eV is too damped) along b and none under 8 eV (a zero at 1.56 eV is too damped) along c.", "For light polarised along a, the ε₂ of the transitions between bands is already over 1 at 0.3 eV, the lowest energy that is looked at, so no onset is given. A clear window, in which it stays under 1 just above the plasmon, is looked for only where the plasmon lies under 5 eV.", "At 633 nm, by axis, ε is −8.4 + 11i along a, 6.0 + 8.9i along b and 0.83 + 21i along c. Depending on the polarisation, it reflects 64% along a, 34% along b and 54% along c, a contrast of 30 points.", "The absorption of a small sphere of it in water has no strong, clear peak between 0.5 and 5 eV, but rises to 101 μm² per μm³ by 5 eV. The sphere's plasmon needs ε₁ near −3.5 and a small ε₂.", "From 1.14 eV to 3.41 eV, ε₁ is negative for one polarisation and positive for another, and that is the widest of several such stretches. But to count as hyperbolic it has to be larger in size than ε₂ in both, and no such range is 0.05 eV wide. Within that stretch it comes nearest at 1.52 eV, where ε is −19 + 13i along a, 6.0 + 8.7i along b and −0.66 + 16i along c."]}, "run_times": {"this_property": ["r²SCAN single point with independent-particle optics (5 atoms, 648 k-points, 49 empty bands, k·p interpolation between the k-points): 16 min on 4 vCPUs (AMD EPYC)."]}}